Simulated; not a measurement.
{"formula": "CsTm(SeO3)Cl2", "space_group": "P2_1/c", "property": "orbital make-up of the electronic states", "method": {"name": "r²SCAN, with Löwdin's projections of the states", "program": "our DFT code", "known_error": "In our tests on 61 crystals, our DFT code and VASP agreed within 0.05 eV on a centre and 1 point on a share nine times in ten, but another choice of orbitals often changes a share by 10 to 60% of itself, and typically moves a centre by 0.1 eV, or by 0.3 for an early metal's d and 0.7 for a metal's p."}, "notes": ["Our DFT code projects the states on free atoms' orbitals, made orthogonal by Löwdin's method, and our own script averages over energy, so counts and shares are approximate.", "A shell's centre is the mean energy of the middle 80% of its filled states, over all its element's atoms, and its marks are the means around their 10% and 90% points. Its count includes its share of the bonds, so a formally empty shell has one too.", "What a shell has below the lowest energy that is counted, as in the 2s bands of N, O and F, is left out, so its count can be short.", "Energies are from the valence-band top, and states are counted down to −12 eV, or −17 for Cs 5p. A shell may have gaps between its marks, so its centre is a mean and needn't be a level. Weight in a distant band can pull a mark far out, and the centre too.", "The shares of the highest filled and the lowest empty state are means over any states that are degenerate with them. Those within 0.3 eV can differ, since a flatter band nearby can outweigh that state.", "The rest of the states lies in shells that aren't named, such as most elements' outer s, or in no orbital, as between the atoms. Most metals' empty p shells aren't projected on, so their neighbours' counts and shares take in part of that weight.", "The empty d shell of Cs isn't projected on, so the other atoms' shares take in part of that weight.", "The d shell of Tm is wide enough to take in part of the neighbours' states, so its weight in the filled states can be too high.", "These states are calculated without spin–orbit coupling, which would split Cs 5p and Se 4p.", "The remaining notes are on the crystal's structure and ground state.", "Tm is calculated as trivalent, with its 4f electrons held in the core, so their moment and levels are left out. Its PAW file is pslibrary's, regenerated with an added f projector that was set by agreement with VASP.", "Tm's empty 4f level may really lie below the conduction band, and narrow the gap.", "The gap in r²SCAN is usually too narrow, unless a real 4f level lies inside it."], "structure": {"cell": {"a": 6.568, "b": 6.87, "c": 17.923, "beta": 102.55}, "sites": [["Cs", "4e", 0.2471, 0.2069, 0.0564], ["Tm", "4e", 0.136, 0.6696, 0.2573], ["Se", "4e", 0.3621, 0.1753, 0.2928], ["Cl", "4e", 0.1184, 0.6844, 0.1109], ["Cl", "4e", 0.2278, 0.6473, 0.4061], ["O", "4e", 0.1774, 0.1541, 0.754], ["O", "4e", 0.183, -0.0074, 0.265], ["O", "4e", 0.4867, 0.6643, 0.271]], "relaxed_in": "r²SCAN", "starting_structure": "a measured one from the Crystallography Open Database"}, "values": {"filled_shells": {"Cs 5p": {"electrons_per_atom": 6.0, "centre_eV": -5.78, "lower_mark_eV": -5.9, "upper_mark_eV": -5.5}, "Tm 5d": {"electrons_per_atom": 1.2, "centre_eV": -2.35, "lower_mark_eV": -5.8, "upper_mark_eV": -0.6}, "Se 4p": {"electrons_per_atom": 2.1, "centre_eV": -4.52, "lower_mark_eV": -5.9, "upper_mark_eV": -0.8}, "Cl 3p": {"electrons_per_atom": 5.6, "centre_eV": -0.61, "lower_mark_eV": -1.6, "upper_mark_eV": -0.1}, "O 2p": {"electrons_per_atom": 4.9, "centre_eV": -2.39, "lower_mark_eV": -5.7, "upper_mark_eV": -0.5}}, "shares_within_0.3_eV_of_the_valence_band_top_percent": {"Cl 3p": 73, "O 2p": 19, "Se 4p": 3, "Tm 5d": 1, "the rest": 4}, "shares_within_0.3_eV_of_the_conduction_band_bottom_percent": {"Se 4p": 52, "O 2p": 22, "Tm 5d": 7, "the rest": 19}, "shares_of_the_highest_filled_state_percent": {"Cl 3p": 67, "O 2p": 24, "Se 4p": 4, "Tm 5d": 1, "the rest": 5}, "shares_of_the_lowest_empty_state_percent": {"Se 4p": 56, "O 2p": 23, "Tm 5d": 3, "Cl 3p": 1, "the rest": 18}}, "ground_state": {"method": "r²SCAN", "program": "our DFT code", "energy_above_hull_meV_per_atom": 0, "magnetic_order_without_4f_moments": "none"}, "notes_on_the_results": {"notes": ["The highest energy at which Cs 5p holds most of the states is −5.65 eV, with no empty range between that and the next filled states."]}, "run_times": {"this_property": ["Our DFT code, r²SCAN single point with density of states (32 atoms, 48 k-points, 288-point k-mesh for the density of states): 2.0 min on 16 vCPUs (AMD EPYC)."]}}